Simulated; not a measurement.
{"formula": "Sr3MgIr2O9", "space_group": "P-3m1", "property": "phonon spectrum", "method": {"name": "harmonic phonons by finite displacements in r²SCAN", "program": "Our DFT code for the forces and phonopy 4.13 for the interpolation, with our own scripts for the force constants and sums", "known_error": "In our tests of r²SCAN, 11 of 136 crystals with a measured structure had an imaginary mode, and in 7 crystals whose lowest mode was at 20i to 73i cm⁻¹, VASP's lay within 9 cm⁻¹ of it."}, "notes": ["The force constants are from frozen waves at 4 distinct wavevectors, on a superlattice that is at least 11 Å across.", "The electrons are smeared by 0.15 eV, which weakens any anomaly that comes from the Fermi surface.", "The zone's boundary is listed only where a wave doubles the cell.", "The k-points can move a metal's low modes far: in our tests a denser mesh raised one by half in one metal, and made a large imaginary one real in another.", "The spectrum is that of this magnetic state, and weak moments that the real metal lacks could hide an instability.", "The dispersion's lines are in the reciprocal axes of the conventional cell, and run from Γ up to the wave that doubles the primitive cell. A point with * is interpolated, which is least sure for the lowest branches, and can make a real mode imaginary.", "A negative frequency is an imaginary one.", "The values leave out spin–orbit coupling.", "The remaining notes are on the crystal's structure and ground state.", "Without a U, r²SCAN can turn an insulating oxide or halide with moments into a metal.", "The magnetic orders were compared without spin–orbit coupling, which is strong on Ir, and can change which is lowest.", "r²SCAN can give a metal moments that are too large, or that the real one lacks, and can choose the wrong order."], "caution": "Some of these results are doubtful; see the notes after them.", "structure": {"cell": {"a": 5.58, "c": 6.843}, "sites": [["Sr", "1a", 0, 0, 0], ["Sr", "2d", "1/3", "2/3", 0.3445], ["Mg", "1b", 0, 0, 0.5], ["Ir", "2d", "1/3", "2/3", 0.8324], ["O", "3e", 0.5, 0, 0], ["O", "6i", 0.1708, 0.8292, 0.6721]], "relaxed_in": "r²SCAN", "starting_structure": "a calculated one from the Alexandria database"}, "values": {"has_imaginary_modes": true, "most_imaginary_frequency_cm-1": -128, "most_imaginary_at": "A", "highest_frequency_cm-1": 803, "optical_frequencies_at_gamma_cm-1": [-64, -55, -55, 100, 108, 108, 112, 112, 116, 120, 120, 121, 128, 128, 147, 216, 254, 254, 268, 268, 274, 311, 320, 320, 333, 333, 341, 355, 355, 356, 356, 366, 401, 651, 651, 669, 669, 676, 700, 700, 714, 803], "frequencies_at_zone_boundary_cm-1": {"A": [-128, -128, -123, 69, 69, 79, 79, 100, 116, 119, 119, 124, 126, 126, 128, 144, 144, 179, 201, 260, 266, 266, 280, 280, 313, 313, 322, 322, 334, 349, 352, 352, 361, 363, 363, 387, 629, 629, 691, 694, 694, 695, 695, 709, 802], "M": [-112, 88, 90, 90, 94, 96, 108, 110, 110, 114, 116, 128, 137, 144, 159, 165, 171, 190, 194, 224, 244, 278, 283, 293, 298, 307, 320, 320, 324, 324, 331, 370, 371, 382, 393, 396, 625, 647, 661, 686, 689, 694, 700, 706, 787], "L": [-54, 92, 92, 97, 97, 99, 102, 103, 106, 110, 121, 127, 140, 145, 155, 162, 181, 184, 187, 216, 224, 286, 291, 296, 303, 307, 318, 320, 323, 334, 335, 341, 364, 379, 398, 415, 635, 649, 664, 669, 679, 700, 701, 708, 786]}, "dispersion_cm-1": {"(ζ, 0, 0)": {"ζ = 0": [-64, -55, -55, 0, 0, 0, 100, 108, 108, 112, 112, 116, 120, 120, 121, 128, 128, 147, 216, 254, 254, 268, 268, 274, 311, 320, 320, 333, 333, 341, 355, 355, 356, 356, 366, 401, 651, 651, 669, 669, 676, 700, 700, 714, 803], "ζ = 1/4*": [-95, 53, 57, 78, 87, 92, 96, 104, 107, 110, 112, 115, 117, 124, 127, 144, 160, 186, 204, 237, 245, 269, 274, 285, 309, 317, 321, 323, 335, 339, 340, 346, 362, 369, 386, 403, 635, 635, 677, 682, 687, 697, 698, 710, 792], "ζ = 1/2": [-112, 88, 90, 90, 94, 96, 108, 110, 110, 114, 116, 128, 137, 144, 159, 165, 171, 190, 194, 224, 244, 278, 283, 293, 298, 307, 320, 320, 324, 324, 331, 370, 371, 382, 393, 396, 625, 647, 661, 686, 689, 694, 700, 706, 787]}, "(ζ, ζ, 0)": {"ζ = 0": [-64, -55, -55, 0, 0, 0, 100, 108, 108, 112, 112, 116, 120, 120, 121, 128, 128, 147, 216, 254, 254, 268, 268, 274, 311, 320, 320, 333, 333, 341, 355, 355, 356, 356, 366, 401, 651, 651, 669, 669, 676, 700, 700, 714, 803], "ζ = 1/3*": [63, 70, 70, 87, 94, 94, 104, 109, 109, 115, 116, 116, 123, 136, 136, 170, 185, 185, 234, 240, 240, 272, 282, 282, 297, 297, 303, 334, 336, 336, 347, 347, 363, 381, 398, 398, 652, 652, 660, 666, 666, 697, 697, 707, 794], "ζ = 1/2": [-112, 88, 90, 90, 94, 96, 108, 110, 110, 114, 116, 128, 137, 144, 159, 165, 171, 190, 194, 224, 244, 278, 283, 293, 298, 307, 320, 320, 324, 324, 331, 370, 371, 382, 393, 396, 625, 647, 661, 686, 689, 694, 700, 706, 787]}, "(0, 0, ζ)": {"ζ = 0": [-64, -55, -55, 0, 0, 0, 100, 108, 108, 112, 112, 116, 120, 120, 121, 128, 128, 147, 216, 254, 254, 268, 268, 274, 311, 320, 320, 333, 333, 341, 355, 355, 356, 356, 366, 401, 651, 651, 669, 669, 676, 700, 700, 714, 803], "ζ = 1/4*": [-103, -103, -103, 41, 41, 70, 95, 95, 101, 117, 117, 121, 124, 124, 127, 141, 141, 177, 201, 260, 260, 268, 273, 273, 319, 319, 322, 325, 325, 344, 353, 353, 361, 361, 363, 396, 637, 637, 683, 683, 683, 699, 699, 712, 803], "ζ = 1/2": [-128, -128, -123, 69, 69, 79, 79, 100, 116, 119, 119, 124, 126, 126, 128, 144, 144, 179, 201, 260, 266, 266, 280, 280, 313, 313, 322, 322, 334, 349, 352, 352, 361, 363, 363, 387, 629, 629, 691, 694, 694, 695, 695, 709, 802]}}, "density_of_states": {"bin_width_cm-1": 50, "percent_of_modes": [1, 10, 20, 7, 6, 8, 16, 8, 2, 0, 0, 0, 4, 10, 4, 2, 0], "percent_imaginary": 2.8}, "mean_frequency_cm-1": null, "zero_point_energy_meV_per_atom": null, "vibrational_entropy_J_per_K_mol_atoms": null, "isochoric_heat_capacity_J_per_K_mol_atoms": null}, "ground_state": {"method": "r²SCAN", "program": "our DFT code", "energy_above_hull_meV_per_atom": 11, "magnetic_order": "antiferromagnetic"}, "notes_on_the_results": {"notes": ["The imaginary modes weren't calculated again with more k-points, although too few can make one where the bands are steep.", "There are imaginary modes at 4 of the 4 wavevectors that were calculated. The lowest calculated mode is 128i cm⁻¹ at A. It has 100% of its kinetic energy on O. O moves furthest. So in r²SCAN the crystal would distort at 0 K, but that functional can invent such a mode in a magnetic metal. In our test it gave a stable ferromagnet (hcp Co) a mode of about 250i cm⁻¹ in two codes, where PBEsol has a real one at 266 cm⁻¹.", "The sums over the modes don't count as values, since they need every mode to be real. With every imaginary mode, which is 2.8% of all, taken as a real one of the same size, the sums over the zone give a mean frequency of 309 cm⁻¹, a zero-point energy of 57.6 meV per atom, and at 298 K an entropy of 24.3 and a heat capacity of 20.1 J/(K·mol of atoms). The lowest gap in the spectrum runs from 415 to 625 cm⁻¹.", "It's calculated as a metal, without LO–TO splitting, so if the real crystal has a gap, the top of each band of modes may be too low.", "The forces are those of its calculated antiferromagnetic order at 0 K.", "The remaining notes are on the crystal's structure and ground state.", "The Ir ions lie on a symmetry axis and, by a rough count from the net moment, may have their d level partly filled, and no run started from a Jahn–Teller distortion that alternates from ion to ion. So r²SCAN could have missed a gap that needs such a distortion, or an order of the orbitals or charges.", "Spin–orbit coupling takes the ground state's density of states at the Fermi level from 0.16 to 0.20 per eV per atom.", "By the formula's charges, its Ir has four 5d electrons, and in an octahedron spin–orbit coupling usually leaves such an ion with no moment (J = 0). So the real crystal may well have no moments on Ir, and no order of them. In our tests K₂OsBr₆ and Ba₂YIrO₆ kept their moments even with the coupling, though both are really non-magnetic (Warzanowski et al., doi:10.1103/PhysRevB.108.125120, 2023; and Hammerath et al., arXiv:1707.06027, 2017)."]}, "run_times": {"this_property": ["Our DFT code, r²SCAN single point, 53 runs (spin-polarised): from 14 s (30 atoms, 144 k-points) to 1.9 min (60 atoms, 72 k-points) on 16 vCPUs (AMD EPYC), summing to 59 min.", "phonopy, phonon spectrum and thermal properties from given force constants (15 atoms): 2 s on 4 vCPUs (AMD EPYC).", "phonopy, phonon density of states from given force constants (15 atoms): 3 s on 4 vCPUs (Intel Xeon).", "phonopy, phonon dispersion from given force constants (15 atoms): 2 s on 4 vCPUs (Intel Xeon).", "Together these used 16 vCPU-hours."]}}